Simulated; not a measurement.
{"formula": "SrIrIn2Ga2", "space_group": "Pmma", "property": "Bader charges", "method": {"name": "r²SCAN, with Bader's analysis of the density", "program": "our DFT code", "known_error": "In our tests on over 100 crystals, our DFT code's and VASP's mean charges of an element differed by 0.01 e in the median, and by about 0.3 e at most, in perchlorates, where our DFT code's match a calculation with all the electrons."}, "notes": ["Sites are numbered by element in the order of the structure's list, and are given only where an element's atoms differ by 0.05 e or more.", "A Bader charge is not an oxidation state: in a salt it's usually smaller, and in an alloy it also counts how the atoms share the space.", "Our own script averages the atoms' charges, and gives any maximum of the density on a bond between two like atoms of a non-metal or metalloid to those atoms.", "Electrons between the atoms, as in an electride, count as an atom's unless the density has a maximum there.", "The values leave out spin–orbit coupling."], "structure": {"cell": {"a": 8.357, "b": 4.229, "c": 7.359}, "sites": [["Sr", "2e", 0.25, 0, 0.3843], ["Ir", "2e", 0.25, 0, 0.8411], ["In", "4j", 0.0599, 0.5, 0.703], ["Ga", "2a", 0, 0, 0], ["Ga", "2f", 0.25, 0.5, 0.0594]], "relaxed_in": "r²SCAN", "starting_structure": "a calculated one from the Open Quantum Materials Database"}, "values": {"mean_charges_e": {"Sr": 1.33, "Ir": -1.48, "In": -0.06, "Ga": 0.14}, "charges_of_unlike_sites_e": {"Ga1": 0.33, "Ga2": -0.06}, "mean_basin_volumes_Å3": {"Sr": 19.4, "Ir": 24.3, "In": 25.6, "Ga": 17.6}}, "ground_state": {"method": "r²SCAN", "program": "our DFT code", "energy_above_hull_meV_per_atom": 8, "magnetic_order": "none"}, "run_times": {"this_property": ["Our DFT code, r²SCAN single point with Bader charges (12 atoms, 360 k-points): 21 s on 16 vCPUs (AMD EPYC)."]}}